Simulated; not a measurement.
{"formula": "BiMg2O4", "space_group": "Fd-3m", "property": "shifts of the vibrations at Γ with pressure", "method": {"name": "harmonic modes at Γ, from force constants by displacements in r²SCAN, in cells with 2% less and more volume, with the shape and atoms relaxed, in the same magnetic order", "program": "The DFT code, with our own scripts for the modes and their slopes", "known_error": "In our only test on a metal, Sb, the slope was nearly twice the measured one, while in 14 insulators without moments, half of 62 measured slopes, all under 10 cm⁻¹ per GPa, were met within 0.4."}, "notes": ["A Grüneisen parameter is −d ln ν/d ln V, and a slope is that times the frequency over the bulk modulus, both at zero pressure and 0 K.", "In our tests, two codes' Grüneisen parameters differed by up to 0.15 for lines above 170 cm⁻¹, and mostly by up to 0.4 for those from 90 to 150, and none under 90 was compared. For a line near 90 cm⁻¹ that pressure softens fast, they were −5.9 and −4.4.", "In our tests on 20 non-magnetic metals in r²SCAN, 1.5 times the k-points along each axis changed the highest line's Grüneisen parameter by 3% or less in 18, and by 10 and 14% in the other two.", "The magnetic order lowers the symmetry, and so splits some lines. Their means are given.", "The k-points can move a metal's low modes far: in our tests a denser mesh raised one by half in one metal, and made a large imaginary one real in another.", "The vibrations are calculated without spin–orbit coupling, which can shift them with such heavy atoms.", "The remaining notes are on the crystal's structure and ground state.", "Without a U, r²SCAN can turn an insulating oxide or halide with moments into a metal.", "r²SCAN can give a metal moments that are too large, or that the real one lacks, and can choose the wrong order."], "caution": "Some of these results are doubtful; see the notes after them.", "values": {"highest_mode_slope_cm-1_per_GPa": 6.4, "highest_mode_gruneisen_parameter": 1.37, "least_gruneisen_parameter_of_modes_from_50_cm-1": -1.2, "modes": [{"frequency_cm-1": 99, "symmetry": "T2g", "allowed_in": "Raman", "gruneisen_parameter": 0.8, "slope_cm-1_per_GPa": 0.6, "kinetic_energy_and_motion": "Bi 91%"}, {"frequency_cm-1": 132, "symmetry": "T1u", "allowed_in": "infrared", "gruneisen_parameter": -1.2, "slope_cm-1_per_GPa": -1.2, "kinetic_energy_and_motion": "O 47%, Mg 30%, Bi 23%"}, {"frequency_cm-1": 215, "symmetry": "T2u", "allowed_in": "neither Raman nor infrared", "gruneisen_parameter": 0.3, "slope_cm-1_per_GPa": 0.5, "kinetic_energy_and_motion": "Mg 73%, O 27%"}, {"frequency_cm-1": 281, "symmetry": "T1g", "allowed_in": "neither Raman nor infrared", "gruneisen_parameter": 1.55, "slope_cm-1_per_GPa": 3.3, "kinetic_energy_and_motion": "O 100%"}, {"frequency_cm-1": 293, "symmetry": "Eg", "allowed_in": "Raman", "gruneisen_parameter": 1.6, "slope_cm-1_per_GPa": 3.5, "kinetic_energy_and_motion": "O 100%"}, {"frequency_cm-1": 316, "symmetry": "Eu", "allowed_in": "neither Raman nor infrared", "gruneisen_parameter": 1.39, "slope_cm-1_per_GPa": 3.3, "kinetic_energy_and_motion": "Mg 98%"}, {"frequency_cm-1": 368, "symmetry": "T2u", "allowed_in": "neither Raman nor infrared", "gruneisen_parameter": 2.13, "slope_cm-1_per_GPa": 5.8, "kinetic_energy_and_motion": "O 73%, Mg 27%; stretches Mg–O"}, {"frequency_cm-1": 371, "symmetry": "T1u", "allowed_in": "infrared", "gruneisen_parameter": 1.7, "slope_cm-1_per_GPa": 4.7, "kinetic_energy_and_motion": "Mg 72%, O 24%; stretches Mg–O"}, {"frequency_cm-1": 401, "symmetry": "T1u", "allowed_in": "infrared", "gruneisen_parameter": 1.92, "slope_cm-1_per_GPa": 5.7, "kinetic_energy_and_motion": "Mg 80%, O 18%; stretches Mg–O"}, {"frequency_cm-1": 423, "symmetry": "T2g", "allowed_in": "Raman", "gruneisen_parameter": 1.02, "slope_cm-1_per_GPa": 3.2, "kinetic_energy_and_motion": "O 99%"}, {"frequency_cm-1": 440, "symmetry": "Eu", "allowed_in": "neither Raman nor infrared", "gruneisen_parameter": 1.31, "slope_cm-1_per_GPa": 4.3, "kinetic_energy_and_motion": "O 98%; stretches Mg–O"}, {"frequency_cm-1": 441, "symmetry": "A2u", "allowed_in": "neither Raman nor infrared", "gruneisen_parameter": 1.32, "slope_cm-1_per_GPa": 4.3, "kinetic_energy_and_motion": "Mg 99%; stretches Mg–O"}, {"frequency_cm-1": 461, "symmetry": "T1u", "allowed_in": "infrared", "gruneisen_parameter": 2.14, "slope_cm-1_per_GPa": 7.4, "kinetic_energy_and_motion": "O 91%; stretches Bi–O and Mg–O"}, {"frequency_cm-1": 462, "symmetry": "T2g", "allowed_in": "Raman", "gruneisen_parameter": 2.06, "slope_cm-1_per_GPa": 7.1, "kinetic_energy_and_motion": "O 92%; stretches Bi–O"}, {"frequency_cm-1": 591, "symmetry": "A2u", "allowed_in": "neither Raman nor infrared", "gruneisen_parameter": 1.24, "slope_cm-1_per_GPa": 5.5, "kinetic_energy_and_motion": "O 99%; stretches Bi–O"}, {"frequency_cm-1": 626, "symmetry": "A1g", "allowed_in": "Raman", "gruneisen_parameter": 1.37, "slope_cm-1_per_GPa": 6.4, "kinetic_energy_and_motion": "O 100%; stretches Bi–O"}], "bulk_modulus_GPa": 134}, "structure": {"origin_choice": 2, "cell": {"a": 8.837}, "sites": [["Bi", "8a", 0.125, 0.125, 0.125], ["Mg", "16d", 0.5, 0.5, 0.5], ["O", "32e", 0.2637, 0.2637, 0.2637]], "relaxed_in": "r²SCAN", "starting_structure": "a calculated one from the Open Quantum Materials Database"}, "ground_state": {"method": "r²SCAN", "program": "dft", "energy_above_hull_meV_per_atom": 59, "magnetic_order": "antiferromagnetic"}, "notes_on_the_results": {"notes": ["If it's really a metal, free electrons largely hide the infrared lines.", "A separate calculation of its harmonic spectrum, by frozen waves, found no imaginary mode at its own wavevectors.", "The remaining notes are on the crystal's structure and ground state.", "By the formula's charges, its Bi has a partly filled s shell, so in the real crystal those ions may split into two valences, and have no moments. In our tests the lowest forms of BaBiO₃, SrBiO₃ and BiO₂ had two Bi sites and no moments."]}, "run_times": {"this_property": ["r²SCAN relaxation in a fixed cell, 8 runs (28 atoms, 256 k-points, spin-polarised): from 38 s (2 steps) to 56 s (4 steps) on 16 vCPUs (AMD EPYC), summing to 6.2 min.", "r²SCAN finite-difference Γ-point phonons with their ground state, 3 runs (28 atoms, 256 k-points, spin-polarised): 33 min to 1.7 h each on 16 vCPUs, summing to 3.3 h.", "Together these used 54 vCPU-hours."]}}